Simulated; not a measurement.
{"formula": "Cd7ZnTe8", "space_group": "F-43m", "property": "point defect", "of": {"defect": "Te vacancy", "site": ["Te", "16e", 0.3804, 0.3804, 0.3804]}, "method": {"name": "DD-RSH-CAM supercell at one k-point, with the atoms held where r²SCAN+rVV10 left them after a search in PBEsol, and corrected for its size", "program": "VASP 6.6.1, with our DFT code for the band gap and the permittivities, and pydefect 0.10.1 for the correction", "known_error": "Seven anion vacancies' levels were 0.2 eV from measured ones on average."}, "notes": ["The remaining notes are on the crystal's structure and ground state.", "Without spin–orbit coupling, a narrow gap in r²SCAN+rVV10 of a compound of Sb, Te, Hg or Tl can be too wide as well as too narrow.", "With spin–orbit coupling a gap in r²SCAN+rVV10 is usually too narrow, so it needn't be nearer the real one than the gap without."], "caution": "Some of these results are doubtful; see the notes after them.", "structure": {"cell": {"a": 12.924}, "sites": [["Cd", "4a", 0, 0, 0], ["Cd", "24g", 0.0015, 0.25, 0.25], ["Zn", "4b", 0.5, 0.5, 0.5], ["Te", "16e", 0.3804, 0.3804, 0.3804], ["Te", "16e", 0.8749, 0.8749, 0.8749]], "relaxed_in": "r²SCAN+rVV10", "starting_structure": "an ordered model of a disordered alloy, made by putting other elements into a structure from the Materials Project or the Crystallography Open Database and relaxing it with the learned potential PET-OMat"}, "values": {"host_band_gap_eV": 2.01, "stable_charges": [2, 0], "further_charges_may_be_stable": true, "transition_levels": [{"charges": "+2/0", "above_valence_band_eV": 1.04, "below_conduction_band_eV": 0.97}]}, "ground_state": {"method": "r²SCAN+rVV10", "program": "our DFT code", "energy_above_hull_meV_per_atom": 7, "magnetic_order": "none"}, "notes_on_the_results": {"notes": ["Charges from +2 to 0 were calculated, in a supercell of 64 atoms whose images lie 12.9 Å apart. There, at one mean-value k-point, away from Γ, VASP relaxed eight defect structures with PBEsol, and then, with r²SCAN+rVV10, the best at each charge that the defect held. A relaxation stops, often at its first step in the second functional, once it is predicted to gain under 4 meV more in the first or 8 meV in the second, and that gain is counted. One that runs out of steps may have up to 50 meV left. The size correction (after Kumagai and Oba) uses a static permittivity of 10.5. Of two sites it is on the one that is lowest at a charge of +2, by 0.01 eV in PBEsol. Its other charges were started only there, and on another site its levels may differ.", "VASP then ran DD-RSH-CAM on three of the defect's structures and on the perfect cell, with the atoms held. Those are the states that were stable in r²SCAN or might become so, and the hybrid hasn't tested any other charge. The valence-band top is the perfect cell's highest level, moved by r²SCAN's step from its k-point to the true top, and the gap of 2.0 eV is DD-RSH-CAM's by our DFT code. These values leave out spin–orbit coupling, which narrows the ground state's gap by 0.26 eV. DD-RSH-CAM's share of exact exchange falls from 100% at short range to 13% at long range, which is the inverse of the crystal's electronic permittivity, and is half way between at 0.4 Å.", "As the Fermi level rises through the gap, the defect's charge seems to go from +2 to 0. (+2/0) lies 1.04 eV above the valence-band top and 0.97 eV below the conduction-band bottom. It takes more than one electron at once (negative U), and there the charge +1 lies 0.50 eV higher. No negative state was found to be stable in the gap.", "Counting from the valence-band top, the study from r²SCAN+rVV10's energies, in HSE06's gap of 1.6 eV, has (+2/0) at 0.73 eV. That puts (+2/0) 0.87 eV below HSE06's conduction-band bottom.", "At a charge of +2, its nearest Zn (at first 2.68 Å away) moves about 0.75 Å outwards, and its 3 nearest Cd (at first 2.83 Å away) move about 0.75 Å outwards. At a charge of 0, its nearest Zn (at first 2.68 Å away) moves about 0.7 Å outwards, and its 3 nearest Cd (at first 2.83 Å away) move by up to 0.5 Å outwards and 0.8 Å inwards.", "No run was made at a negative charge, since the search stops where PBEsol shows no level of the defect's own for more electrons, so such a state isn't ruled out.", "The study in r²SCAN has these doubts, which the hybrid hasn't tested. A separate search, for the crystal's doping limits, found this defect lower, with a formation energy at the valence-band top of 3.11 eV at a charge of −1 and 4.65 eV at −2, though perhaps on another site. So a stable charge or a level may be missing or wrong here.", "The remaining notes are on the crystal's structure and ground state.", "The ground state's band edges weren't searched for again with spin–orbit coupling, so its gap with that may be too wide."]}, "run_times": {"this_property": ["Our DFT code, r²SCAN DFPT permittivity and Born charges with their ground state (16 atoms, 4×4×4 k-mesh, 4×4×4 k-mesh for the density and further k-points of its own for the field's response): 60 s on 16 vCPUs (AMD EPYC).", "Our DFT code, RPA@r²SCAN dielectric matrix at one q-point with its ground state (16 atoms, 1 k-point, 2,251 empty bands, 100 eV screening cutoff): 69 s on 16 vCPUs (AMD EPYC).", "Our DFT code, DD-RSH-CAM single point (16 atoms, 3×3×3 k-mesh): 85 s on 16 vCPUs (AMD EPYC).", "Our DFT code, r²SCAN single point, 2 runs (16 atoms): 9 s (16 k-points) and 15 s (4×4×4 k-mesh) on 4 vCPUs (AMD EPYC).", "Our DFT code, r²SCAN single point with band energies, 3 runs (16 atoms): from 8 s (16 k-points, bands at 2 k-points) to 26 s (16 k-points, bands at 22 k-points) on 4 vCPUs (AMD EPYC), summing to 53 s.", "Our DFT code, HSE06 single point (16 atoms, 3×3×3 k-mesh): 67 s on 16 vCPUs (AMD EPYC).", "Our DFT code, r²SCAN DFPT Γ-point phonons, permittivity and Born charges with their ground state (16 atoms, 4×4×4 k-mesh, 4×4×4 k-mesh for the density and further k-points of its own for the field's response): 3.0 min on 16 vCPUs (AMD EPYC).", "pydefect, finite-size charge corrections, 9 runs: 2 to 3 s each on 4 vCPUs, summing to 23 s.", "Its runs, timed or not, include those on the perfect crystal, and the semilocal search for the defect's structures."]}}